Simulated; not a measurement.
{"formula": "Li7(NH)3(NH2)", "space_group": "Pna2_1", "property": "relaxed structure and formation energy", "method": {"name": "r²SCAN", "program": "dft", "known_error": "On compounds other than oxides and halides in our tests, it missed measured formation enthalpies by 0.06 eV per atom and volumes by 1.6% on average. Its competing phases and elements may have used any of our builds. Put on one zero, their energies agreed within 0.13 meV per atom in nine of ten, but about one magnetic run in fifty ended in another state."}, "notes": ["The hull is built from a list of measured and predicted phases of these elements, in the same method. Most of those were relaxed by a learned potential and then loosely by DFT, which in a few left the potential's cell as it was.", "The formation energy leaves out zero-point energy, which matters with so much hydrogen, and in our tests those of compounds rich in N–H bonds lay 0.06 to 0.19 eV per atom below their measured enthalpies.", "A label such as Li1 counts that element's sites, in the structure's order.", "The formation energy is relative to bcc Li, N₂ molecules and H₂ molecules.", "Our list of phases has no other structure of this formula, so none was compared.", "The relaxed crystal is itself among the listed phases, one from the Materials Project.", "The gap in r²SCAN is typically 20 to 30% too narrow, by our tests."], "values": {"formation_energy_eV_per_atom": -0.571, "energy_above_hull_meV_per_atom": 6, "cohesive_energy_eV_per_atom": 3.19, "band_gap_eV": 2.98, "gap_is_direct": true, "least_direct_gap_eV": 2.98, "density_g_per_cm3": 1.42, "volume_Å3_per_atom": 8.0, "magnetic_order": "none", "dimensions_of_bonding": 3, "is_polar": true, "nearest_neighbours_Å": {"N–H": 1.02, "Li–N": 1.96}, "neighbours": {"Li1": "4 N at 1.96 to 2.21 Å [LiN₄ tetrahedron, uneven bonds, angles 101 to 117°]", "Li2, Li6 and Li7": "4 N (3 at 2.06 to 2.12 and 1 at 2.40 to 2.54 Å) [LiN₄ tetrahedron, uneven bonds, angles 100 to 120°]", "Li3": "4 N at 2.12 to 2.27 Å [LiN₄ tetrahedron, angles 101 to 114°]", "Li4": "3 N (1 at 1.98, 1 at 2.03 and 1 at 2.05 Å) [LiN₃, with angles of 112, 120 and 122°]", "Li5": "3 N (1 at 2.01, 1 at 2.03 and 1 at 2.13 Å) [LiN₃, with angles of 104, 117 and 124°; 1 more N at 2.68 Å]", "N1": "2 H at 1.02 Å (102° apart) and 5 Li (4 at 2.03 to 2.23 and 1 at 2.54 Å)", "N2": "1 H at 1.03 Å and 7 Li at 1.96 to 2.12 Å", "N3": "1 H at 1.03 Å and 7 Li at 1.98 to 2.40 Å", "N4": "1 H at 1.03 Å and 7 Li (6 at 2.01 to 2.14 and 1 at 2.46 Å)", "H1, H2, H4 and H5": "1 N at 1.02 to 1.03 Å, facing 1 N at 2.89 to 2.97 Å (N–H···N 127 to 137°, beyond van der Waals contact)", "H3": "1 N at 1.02 Å, facing 1 N at 2.66 Å (N–H···N 141°)"}, "shortest_distances_of_other_pairs_Å": {"Li–Li": 2.3}, "lowest_mixture_of_other_formulas": [{"formula": "Li2NH", "space_group": "Pnma", "share_of_atoms": 0.75, "formation_energy_eV_per_atom": -0.582, "structure_is_from": "the Materials Project"}, {"formula": "LiNH2", "space_group": "I-4", "share_of_atoms": 0.25, "formation_energy_eV_per_atom": -0.563, "structure_is_from": "the Materials Project"}], "energy_above_that_mixture_meV_per_atom": 6}, "structure": {"cell": {"a": 7.003, "b": 10.315, "c": 7.087}, "sites": [["Li", "4a", -0.0058, 0.1186, 0], ["Li", "4a", -0.0034, 0.8948, 0.0691], ["Li", "4a", 0.0162, 0.6282, 0.5228], ["Li", "4a", 0.1931, 0.9098, 0.7795], ["Li", "4a", 0.2239, 0.0909, 0.2843], ["Li", "4a", 0.2393, 0.3625, 0.7968], ["Li", "4a", 0.247, 0.6362, 0.2909], ["N", "4a", -0.0054, 0.7667, 0.7632], ["N", "4a", 0.0036, 0.7575, 0.29], ["N", "4a", 0.2418, 0.9894, 0.5293], ["N", "4a", 0.232, 0.0102, 0.0256], ["H", "4a", -0.0028, 0.2935, 0.6653], ["H", "4a", 0.0009, 0.707, 0.8777], ["H", "4a", 0.1308, 0.2608, 0.2003], ["H", "4a", 0.1367, 0.5435, 0.0481], ["H", "4a", 0.1551, 0.4465, 0.5287]], "relaxed_in": "r²SCAN", "before_relaxation": {"source": "a calculated one from the Materials Project", "space_group": "Pna2_1", "cell": {"a": 7.059, "b": 10.398, "c": 7.06}, "sites": [["Li", "4a", 0.0023, 0.1139, 0], ["Li", "4a", 0.0076, 0.8924, 0.076], ["Li", "4a", 0.0526, 0.6459, 0.5318], ["Li", "4a", 0.1988, 0.9083, 0.7848], ["Li", "4a", 0.2052, 0.0869, 0.2928], ["Li", "4a", 0.2344, 0.3551, 0.8241], ["Li", "4a", 0.2464, 0.6305, 0.2698], ["N", "4a", 0.0015, 0.7672, 0.7697], ["N", "4a", 0.0083, 0.758, 0.2961], ["N", "4a", 0.2295, 0.9937, 0.537], ["N", "4a", 0.2324, 0.0131, 0.0281], ["H", "4a", 0.0034, 0.2944, 0.6726], ["H", "4a", 0.0166, 0.7066, 0.8828], ["H", "4a", 0.1254, 0.2612, 0.2124], ["H", "4a", 0.1314, 0.5235, 0.0369], ["H", "4a", 0.1536, 0.4525, 0.5464]]}}, "notes_on_the_results": {"notes": ["DFT reaches this structure both by itself and after a learned potential has taken the relaxation's first steps. No distortion of lower symmetry was looked for, except any that an order of spins or orbitals brings, so the crystal may be unstable against one.", "Through its 3 to 4 N, each Li shares edges with 3 to 6 Li, and corners with 10 to 16 Li (Li–N–Li 78 to 177°).", "No moments survive from a start with parallel spins.", "The band gap is direct, at Γ."]}, "run_times": {"relaxation_and_ground_state": ["The learned potential PET-MAD, first guess at the structure, which DFT may not use (64 atoms): 24 s on 4 vCPUs (AMD EPYC).", "r²SCAN single point, 3 runs (64 atoms): from 18 s to 36 s (both of those: 24 k-points, spin-polarised) on 16 vCPUs (Intel Xeon), summing to 79 s.", "r²SCAN relaxation, 2 runs (64 atoms): 24 s (18 k-points, 6 steps) and 27 s (24 k-points, 7 steps) on 16 vCPUs (Intel Xeon).", "r²SCAN single point with band energies, 2 runs (64 atoms, 24 k-points): 20 s (bands at 17 k-points) and 34 s (bands at 54 k-points) on 16 vCPUs (Intel Xeon).", "Together these used 51 vCPU-minutes."]}}